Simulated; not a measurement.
{"formula": "Pr2O3", "space_group": "Ia-3", "property": "orbital make-up of the electronic states", "method": {"name": "r²SCAN, with Löwdin's projections of the states", "program": "our DFT code", "known_error": "In our tests on 61 crystals, our DFT code and VASP agreed within 0.05 eV on a centre and 1 point on a share nine times in ten, but another choice of orbitals often changes a share by 10 to 60% of itself, and typically moves a centre by 0.1 eV, or by 0.3 for an early metal's d and 0.7 for a metal's p."}, "notes": ["Our DFT code projects the states on free atoms' orbitals, made orthogonal by Löwdin's method, and our own script averages over energy, so counts and shares are approximate.", "A shell's centre is the mean energy of the middle 80% of its filled states, over all its element's atoms, and its marks are the means around their 10% and 90% points. Its count includes its share of the bonds, so a formally empty shell has one too.", "What a shell has below the lowest energy that is counted, as in the 2s bands of N, O and F, is left out, so its count can be short.", "Energies are from the valence-band top, and states are counted down to −12 eV. A shell may have gaps between its marks, so its centre is a mean and needn't be a level. Weight in a distant band can pull a mark far out, and the centre too.", "The shares of the highest filled and the lowest empty state are means over any states that are degenerate with them. Those within 0.3 eV can differ, since a flatter band nearby can outweigh that state.", "The d shell of Pr is wide enough to take in part of the neighbours' states, so its weight in the filled states can be too high.", "The remaining notes are on the crystal's structure and ground state.", "Pr is calculated as trivalent, with its 4f electrons held in the core, so their moment and levels are left out. Its PAW file is pslibrary's, regenerated with an added f projector that was set by agreement with VASP.", "Pr's filled 4f level can really lie above the anions' bands, and narrow the gap greatly.", "The gap in r²SCAN is usually too narrow, unless a real 4f level lies inside it."], "caution": "Some of these results are doubtful; see the notes after them.", "values": {"filled_shells": {"Pr 5d": {"electrons_per_atom": 1.2, "centre_eV": -1.63, "lower_mark_eV": -2.3, "upper_mark_eV": -0.6}, "O 2p": {"electrons_per_atom": 4.9, "centre_eV": -1.09, "lower_mark_eV": -2.1, "upper_mark_eV": -0.2}}, "shares_within_0.3_eV_of_the_valence_band_top_percent": {"O 2p": 93, "Pr 5d": 3, "the rest": 4}, "shares_within_0.3_eV_of_the_conduction_band_bottom_percent": {"Pr 5d": 46, "O 2p": 10, "the rest": 44}, "shares_of_the_highest_filled_state_percent": {"O 2p": 96, "Pr 5d": 1, "the rest": 3}, "shares_of_the_lowest_empty_state_percent": {"Pr 5d": 21, "O 2p": 7, "the rest": 72}}, "structure": {"cell": {"a": 11.264}, "sites": [["Pr", "8a", 0, 0, 0], ["Pr", "24d", 0.2804, 0, 0.25], ["O", "48e", 0.1007, 0.1406, 0.6284]], "relaxed_in": "r²SCAN", "starting_structure": "a calculated one from the Materials Project"}, "ground_state": {"method": "r²SCAN", "program": "our DFT code", "energy_above_hull_meV_per_atom": 0, "magnetic_order_without_4f_moments": "none"}, "notes_on_the_results": {"notes": ["The rest of the states lies in shells that aren't named, such as most elements' outer s, or in no orbital, as between the atoms. At the conduction-band bottom it is so large that the named shells are a poor description. Most metals' empty p shells aren't projected on, so their neighbours' counts and shares take in part of that weight."]}, "run_times": {"this_property": ["Our DFT code, r²SCAN single point with density of states (40 atoms, 4×4×4 k-mesh, 7×7×7 k-mesh for the density of states): 51 s on 16 vCPUs (AMD EPYC)."]}}